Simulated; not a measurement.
{"formula": "BaFe2OS2", "space_group": "Pmmn", "property": "electronic permittivity and Born charges", "method": {"name": "HSE06 perturbation theory, with the ions held, on the structure from r²SCAN, in its magnetic order and averaged over that order's domains", "program": "dft", "known_error": "In our tests of HSE06 on 15 magnetic insulators, beside four in which it gave no value or didn't finish, the electronic permittivity was typically 6% from the measured one, and no crystal's mean error was much over 10%, except in two compounds of Eu, whose values were 20 and 51% too high."}, "notes": ["The indices and the reflectance, at normal incidence, hold well below the gap and above the vibrations, and the polarisability is by Clausius and Mossotti's relation. A single permittivity is a mean over directions, and the single index and the reflectance follow from the mean electronic permittivity. The principal indices are listed lowest first, and the birefringence is their spread.", "Tensors have x along a and y in the plane of a and b, and a Born tensor is that of the atom at its site's listed position, with a row for each direction of the field.", "The structure's stability wasn't tested in HSE06.", "The remaining notes are on the crystal's structure and ground state.", "r²SCAN can choose the wrong magnetic order, or give one to a crystal that really has none.", "r²SCAN puts the magnetic metals Cr, Fe and Co too low in energy beside many of their compounds, so this crystal's energy above the hull may be too high."], "caution": "Some of these results are doubtful; see the notes after them.", "values": {"electronic_permittivity": 6.22, "refractive_index": 2.49, "principal_refractive_indices": [2.165, 2.472, 2.804], "birefringence": 0.639, "reflectance_below_the_gap": 0.183, "electronic_polarisability_Å3_per_formula_unit": 18.5, "electronic_permittivity_tensor": [[7.86, 0, 0], [0, 4.69, 0], [0, 0, 6.11]], "born_charges_e": [{"site": "Ba", "mean": 3.22, "tensor": [[2.73, 0, 0], [0, 2.58, 0], [0, 0, 4.35]]}, {"site": "Fe", "mean": 2.09, "tensor": [[2.46, 0, 0], [0, 2.0, -0.69], [0, -0.63, 1.8]]}, {"site": "O", "mean": -3.18, "tensor": [[-2.58, 0, 0], [0, -3.76, 0], [0, 0, -3.21]]}, {"site": "S", "mean": -2.1, "tensor": [[-2.53, 0, 0], [0, -1.41, -0.17], [0, -0.25, -2.37]]}]}, "structure": {"origin_choice": 2, "cell": {"a": 3.956, "b": 9.447, "c": 6.528}, "sites": [["Ba", "2a", 0.25, 0.25, 0.011], ["Fe", "4e", 0.25, 0.5729, 0.3872], ["O", "2b", 0.25, 0.75, 0.2607], ["S", "4e", 0.25, 0.5405, 0.7374]], "relaxed_in": "r²SCAN", "starting_structure": "a calculated one from the Materials Project"}, "ground_state": {"method": "r²SCAN", "program": "dft", "energy_above_hull_meV_per_atom": 16, "magnetic_order": "antiferromagnetic"}, "notes_on_the_results": {"notes": ["Where the gap without exact exchange is narrow or closed, as it is here, HSE06's electronic permittivity can be far off.", "The remaining notes are on the crystal's structure and ground state.", "In its magnetic order, a distortion strains the crystal by up to 0.8% and shifts atoms by up to 0.04 Å, which is averaged out in the structure that is given.", "Without a U, the gap in r²SCAN of a compound with moments on an open d shell can be several times too narrow."]}, "run_times": {"this_property": ["HSE06 single point (24 atoms, 24 k-points, spin-polarised): 96 s on 16 vCPUs (AMD EPYC).", "HSE06 DFPT permittivity and Born charges with their ground state (24 atoms, 24 k-points, spin-polarised): 4.3 h on 32 vCPUs (AMD EPYC).", "Together these used 138 vCPU-hours."]}}